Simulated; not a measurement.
{"formula": "MgMnRu2C", "space_group": "P4/mmm", "property": "magnetic ground state among collinear orders", "method": {"name": "r²SCAN", "program": "dft", "known_error": "On metals of V to Ni other than oxides and halides in our tests, it told rightly whether a magnet has a net moment or is an antiferromagnet in 82 of 96, made strong magnets' net moments 14% too large on average, and gave moments to 13 of 22 that have no magnetic order. Its competing phases and elements may have used any of our builds. Put on one zero, their energies agreed within 0.13 meV per atom in nine of ten, but about one magnetic run in fifty ended in another state."}, "notes": ["The moments are spins alone, and a site's is that within a sphere whose radius is about 0.4 of its atom's shortest bond.", "Plain r²SCAN's moments in the antiferromagnetic metals that we tested were about right where the measured ones are large, but 1 to 2 μB too high where those are about 2 μB or less. Plain r²SCAN also gives moments, small or large, to many metals that have no magnetic order."], "caution": "Some of these results are doubtful; see the notes after them.", "values": {"magnetic_order": "antiferromagnetic", "kind_of_order_is_decided_in_this_method": true, "net_moment_μB_per_formula_unit": 0.0, "site_moments_μB": {"Mn": [2.94, -2.94], "Ru": [0.31, -0.31, 0.0], "C": [0.07, -0.07]}, "list_of_orders": [{"order": "the ground state's order (spins opposed in none of the Mn–Mn pairs at 3.88 Å and half at 4.08 Å)", "energy_meV_per_magnetic_atom": -31}, {"order": "spins opposed in all of the Mn–Mn pairs at 3.88 Å and all at 4.08 Å", "energy_meV_per_magnetic_atom": -15.7}, {"order": "parallel spins", "energy_meV_per_magnetic_atom": 0}, {"order": "spins opposed in none of the Mn–Mn pairs at 3.88 Å and all at 4.08 Å", "energy_meV_per_magnetic_atom": 11.4}]}, "structure": {"cell": {"a": 4.071, "c": 3.914}, "sites": [["Mg", "1a", 0, 0, 0], ["Mn", "1c", 0.5, 0.5, 0], ["Ru", "2e", 0, 0.5, 0.5], ["C", "1d", 0.5, 0.5, 0.5]], "relaxed_in": "r²SCAN", "starting_structure": "a calculated one from the Alexandria database"}, "ground_state": {"method": "r²SCAN", "program": "dft", "energy_above_hull_meV_per_atom": 42}, "notes_on_the_results": {"notes": ["By their coarse meshes of k-points, the list's energies can be several meV off.", "Spins are parallel out to 3.91 Å, and opposed in half of the Mn–Mn pairs at 4.07 Å and in half at 5.65 Å. The spins form alternating (100) layers, 4.1 Å apart.", "This is the lowest state found from seven collinear starts. The list's distances and energies, per Mn, are from rougher runs with fewer k-points, on the structure relaxed from parallel spins. With the two compared states relaxed and with the full k-points, this state lies 38 meV per Mn below parallel spins. The list leaves out further states, from +170 up.", "In its magnetic order, a distortion strains the crystal by up to 0.3%, which is averaged out in the structure that is given."]}}